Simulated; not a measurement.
{"formula": "CsK2LiCl4", "space_group": "Cmcm", "property": "effective masses", "method": {"name": "r²SCAN+rVV10 without spin–orbit coupling or phonons, as the bare bands' conductivity masses, averaged over each edge's carriers at 300 K", "program": "The DFT code and BoltzTraP2 26.3.1", "known_error": "We have no test on bands as narrow as its holes', whose masses depend strongly on the functional, and whose real carriers often hop as small polarons, while in our tests the electrons' masses of 12 semiconductors were 8% off HSE06's."}, "notes": ["A carrier's mass is the harmonic mean over directions.", "The distance to the next band is the least at one k-point, among the states within 0.1 eV of the edge.", "Values are capped at 50 mₑ. A heavier mass is only rough, and the interpolation's noise can make it far too light.", "The remaining notes are on the crystal's structure and ground state.", "The gap of a halide in r²SCAN+rVV10 is typically 25 to 35% too narrow, by our tests."], "values": {"electron_mass_mₑ": 0.46, "electron_masses_by_direction_mₑ": {"along c": 0.45, "along a": 0.45, "along b": 0.47}, "electron_density_of_states_mass_mₑ": 0.45, "effective_density_of_conduction_states_at_300_K_per_cm3": 7.6e+18, "conduction_bottom_at": "Γ", "distance_to_the_next_conduction_band_eV": 0.63, "hole_mass_mₑ": 6.3, "hole_masses_by_direction_mₑ": {"along a": 2.2, "along b": 48, "along c": "over 50"}, "hole_density_of_states_mass_mₑ": 9.8, "effective_density_of_valence_states_at_300_K_per_cm3": 7.7e+20, "valence_top_at": "Γ", "distance_to_the_next_valence_band_eV": 0.0}, "structure": {"cell": {"a": 4.317, "b": 14.953, "c": 14.996}, "sites": [["Cs", "4c", 0, 0.1001, 0.25], ["K", "8f", 0, 0.366, 0.0482], ["Li", "4c", 0, 0.8305, 0.25], ["Cl", "4a", 0, 0, 0], ["Cl", "4c", 0, 0.4123, 0.25], ["Cl", "8f", 0, 0.2626, 0.6264]], "relaxed_in": "r²SCAN+rVV10", "starting_structure": "a calculated one from the Alexandria database"}, "ground_state": {"method": "r²SCAN+rVV10", "program": "dft", "energy_above_hull_meV_per_atom": 17, "magnetic_order": "none"}, "notes_on_the_results": {"notes": ["Holes, whose edge lies at Γ: 2.21 mₑ along a, 47.5 along b and 170 along c, with a harmonic mean of 6.26. Their density-of-states mass, with all bands and valleys, is 9.76 mₑ. Two bands meet at the edge, to within 5 meV."]}, "run_times": {"this_property": ["r²SCAN+rVV10 single point with band energies, 6 runs (16 atoms, 24 k-points): from 13 s (bands at 68 k-points) to 46 s (bands at 320 k-points) on 16 vCPUs (Intel Xeon), summing to 2.4 min.", "r²SCAN+rVV10 single point with band energies (16 atoms, 24 k-points, bands at 1 k-point): 25 s on 4 vCPUs (Intel Xeon).", "BoltzTraP2, band interpolation and Boltzmann transport (16 atoms, 14 bands, 344 irreducible k-points): 22 s on 4 vCPUs (AMD EPYC).", "Together these used 42 vCPU-minutes."]}}